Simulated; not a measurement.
{"formula": "Gd4Zn5Ge6", "space_group": "Cmc2_1", "property": "Mössbauer parameters", "of": {"nucleus": "155Gd"}, "method": {"name": "r²SCAN", "program": "dft", "known_error": "In our tests its isomer shifts missed 17 measured ones by 0.02 mm/s on average, of a range of 0.7."}, "notes": ["The parameters are for atoms at rest. Velocities are for the γ ray of 86.5 keV. The coupling is eQVzz, for the ground level's tabulated quadrupole moment Q of +1270 mb (Stone, IAEA, INDC(NDS)-0833, 2021). A site's number counts its element's sites in the structure's order.", "The isomer shift is against a source in SmPd₃, from the density at the nucleus by a straight line that is fitted to the measured shifts of 17 sites. Thirteen of those sites are in closely related silicides, and none is in an oxide. In our tests on three metals, Vzz was 0.4 to 1.6 times the measured one.", "Spin–orbit coupling is left out, which can move the gradients at and beside Gd. In our tests it moved some heavy elements' by next to nothing, and Bi's in Bi₂Se₃ by over half.", "The gradients are those of the magnetic state, whose order, uneven filling of the orbitals or slight distortion can give a site a gradient or an asymmetry that the structure's symmetry forbids.", "Where the asymmetry is near 1, the signs and Vzz's axis say little.", "The remaining notes are on the crystal's structure and ground state.", "r²SCAN can choose the wrong magnetic order in a metal."], "caution": "The crystal's structure or ground state is in some doubt; see the notes after the results.", "values": {"sites": {"Gd1": {"isomer_shift_mm_per_s": 0.58, "quadrupole_coupling_mm_per_s": -1.77, "Vzz_1e21_V_per_m2": -4.01, "asymmetry": 0.85, "Vzz_axis": "at 44° to its shortest bond (to Ge)"}, "Gd2": {"isomer_shift_mm_per_s": 0.58, "quadrupole_coupling_mm_per_s": 2.73, "Vzz_1e21_V_per_m2": 6.21, "asymmetry": 0.03, "Vzz_axis": "at 88° to its shortest bond (to Ge)"}, "Gd3": {"isomer_shift_mm_per_s": 0.57, "quadrupole_coupling_mm_per_s": -2.14, "Vzz_1e21_V_per_m2": -4.87, "asymmetry": 0.26, "Vzz_axis": "at 52° to its shortest bond (to Ge)"}, "Gd4": {"isomer_shift_mm_per_s": 0.52, "quadrupole_coupling_mm_per_s": -2.74, "Vzz_1e21_V_per_m2": -6.22, "asymmetry": 0.49, "Vzz_axis": "at 46° to its shortest bond (to Ge)"}}, "mean_isomer_shift_mm_per_s": 0.56}, "structure": {"cell": {"a": 4.24, "b": 18.593, "c": 15.393}, "sites": [["Gd", "4a", 0, 0.018, 0], ["Gd", "4a", 0, 0.0319, 0.2618], ["Gd", "4a", 0, 0.1695, 0.8034], ["Gd", "4a", 0, 0.1763, 0.4456], ["Zn", "4a", 0, 0.1509, 0.1269], ["Zn", "4a", 0, 0.2993, 0.1254], ["Zn", "4a", 0, 0.3457, 0.7717], ["Zn", "4a", 0, 0.3507, 0.4809], ["Zn", "4a", 0, 0.4336, 0.1831], ["Ge", "4a", 0, 0.1138, 0.6187], ["Ge", "4a", 0, 0.2205, 0.9886], ["Ge", "4a", 0, 0.2251, 0.2635], ["Ge", "4a", 0, 0.4326, 0.629], ["Ge", "4a", 0, 0.4317, 0.9031], ["Ge", "4a", 0, 0.44, 0.3538]], "relaxed_in": "r²SCAN", "starting_structure": "a measured one from the Crystallography Open Database"}, "ground_state": {"method": "r²SCAN", "program": "dft", "energy_above_hull_meV_per_atom": 0, "magnetic_order": "ferrimagnetic", "kind_of_order_is_decided_in_this_method": false}, "notes_on_the_results": {"notes": ["No hyperfine field is given, since in our tests at Eu and Gd its contact part was 3 to 8 times the whole measured field.", "The remaining notes are on the crystal's structure and ground state.", "The magnetic order is undecided, since the lowest states are too close to rank with confidence. Its opposed Gd moments are equal, as in an antiferromagnet, and it counts as ferrimagnetic only because no symmetry relates their sites."]}, "run_times": {"this_property": ["r²SCAN single point with electric field gradients, 2 runs (30 atoms, spin-polarised): 2.4 min (120 k-points) and 5.8 min (180 k-points) on 16 vCPUs (AMD EPYC)."]}}